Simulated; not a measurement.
{"formula": "Cr2TiO4", "space_group": "I4_1/amd", "property": "lattice thermal conductivity", "of": {"temperature_K": 600}, "method": {"name": "the phonons' Boltzmann equation with three-phonon, four-phonon and isotope scattering but none by spins, and wave-like tunnelling between branches, on forces from r²SCAN+U", "program": "The DFT code, phono3py 4.13 and FourPhonon 1.3, with our own scripts for the force constants", "known_error": "In our test of r²SCAN near 300 K on 7 crystals with such strongly damped phonons, it was typically a factor of 1.4 from the measured value, and mostly too low. None of those was a metal or a magnet, or held hydrogen."}, "notes": ["The crystal is taken as perfectly ordered, and any mixing of its elements on one kind of site, as in a solid solution, would usually lower the conductivity, and greatly if their masses differ widely.", "The conductivity is a mean over directions, for the perfect lattice as it is at 0 K, whether or not that survives to this temperature.", "The force constants were fitted to the forces in 38 randomly displaced supercells, with Born charges found by perturbation theory with PBEsol+U, on the crystal as relaxed in that, with a U of 2.8 eV on Cr.", "The strongest bonds set the cubic forces' share, which says little of a loosely held atom.", "The carriers' medians are weighted by the heat that each mode carries, and that of the free path needn't be the product of the other two. These medians follow whichever modes still carry the heat, so more scattering can raise them.", "The carriers' speed along a direction is only its part that way, and the figures that name no direction are of the mean.", "Branches are counted from the lowest at each wavevector.", "The phonons' mesh has 490 wavevectors, and a listed mode's share of the heat is that of all its equivalent wavevectors together. The modes nearest Γ also stand for the longer waves that the mesh misses, so their shares, and those of the lowest frequencies, depend on the mesh. The four-phonon rates are sampled at random, so the lifetime and share of a mode that is scattered mostly that way can be far off.", "Tunnelling between branches is in the conductivity, and is left out of the shares of the heat and of the medians.", "The heat capacity and the diffusivity too are the vibrations' alone.", "Wavevectors q are in the reciprocal axes of the conventional cell.", "The remaining notes are on the crystal's structure and ground state.", "In our tests on oxides, the gap in r²SCAN with a U missed measured ones by 0.5 eV on average, and was about as often too wide as too narrow.", "r²SCAN+U can choose the wrong magnetic order, or give one to a crystal that really has none."], "caution": "Some of these results are doubtful; see the notes after them.", "values": {"conductivity_W_per_m_K": 4.1, "conductivity_by_axis_W_per_m_K": {"a": 5.7, "b": 5.7, "c": 0.94}, "isotopically_pure_conductivity_W_per_m_K": 4.1, "conductivity_in_100_nm_grains_W_per_m_K": 3.6, "conductivity_by_axis_within_one_100_nm_grain_W_per_m_K": {"a": 5.0, "b": 5.0, "c": 0.79}, "frequency_below_which_heat_is_carried_in_100_nm_grains_cm-1": {"50%": 102, "90%": 341}, "percent_of_heat_by_the_lowest_three_branches_in_100_nm_grains": 46, "lattice_thermal_diffusivity_mm2_per_s": 1.3, "isochoric_heat_capacity_MJ_per_m3_K": 3.11, "heat_carriers": {"median_free_path_nm": 5.5, "median_speed_km_per_s": 3.1, "median_lifetime_ps": 1.8, "percent_of_heat_capacity_that_carries_half_the_heat": 2.3}, "heat_carriers_along_the_best_direction": {"median_speed_km_per_s": 2.7, "median_lifetime_ps": 1.8, "percent_of_heat_capacity_that_carries_half_the_heat": 1.5}, "heat_carriers_along_the_worst_direction": {"median_speed_km_per_s": 1.3, "median_lifetime_ps": 5.1, "percent_of_heat_capacity_that_carries_half_the_heat": 0.3}, "frequency_below_which_heat_is_carried_cm-1": {"50%": 93, "90%": 317}, "percent_of_heat_by_frequency_cm-1": {"0 to 50": 20, "50 to 100": 35, "100 to 150": 17, "150 to 200": 11, "200 to 250": 4, "250 to 300": 2, "300 to 350": 4, "350 to 400": 2, "over 400": 5}, "percent_of_heat_by_branch": {"1": 13, "2": 21, "3": 18, "4": 5, "5": 1, "6": 3, "7 to 42": 38}, "modes_that_carry_the_most_heat": [{"branch": 3, "at": "q = (1/7, 0, 1/5)", "equivalent_wavevectors": 8, "frequency_cm-1": 71, "speed_km_per_s": 7.4, "lifetime_ps": 5.3, "percent_of_heat": 5.4}, {"branch": 3, "at": "q = (1/7, 0, 0)", "equivalent_wavevectors": 4, "frequency_cm-1": 67, "speed_km_per_s": 7.8, "lifetime_ps": 5.6, "percent_of_heat": 4.1}, {"branch": 2, "at": "q = (1/7, 0, 0)", "equivalent_wavevectors": 4, "frequency_cm-1": 32, "speed_km_per_s": 3.9, "lifetime_ps": 21, "percent_of_heat": 3.7}, {"branch": 2, "at": "q = (1/7, 1/7, 0)", "equivalent_wavevectors": 4, "frequency_cm-1": 50, "speed_km_per_s": 4.1, "lifetime_ps": 19, "percent_of_heat": 3.2}, {"branch": 2, "at": "q = (1/7, 0, 1/5)", "equivalent_wavevectors": 8, "frequency_cm-1": 36, "speed_km_per_s": 3.5, "lifetime_ps": 13, "percent_of_heat": 2.9}, {"branch": 2, "at": "q = (1/7, 1/7, 1/5)", "equivalent_wavevectors": 8, "frequency_cm-1": 52, "speed_km_per_s": 3.9, "lifetime_ps": 11, "percent_of_heat": 2.8}, {"branch": 3, "at": "q = (1/7, 0, 2/5)", "equivalent_wavevectors": 8, "frequency_cm-1": 78, "speed_km_per_s": 5.8, "lifetime_ps": 3.2, "percent_of_heat": 1.6}, {"branch": 3, "at": "q = (1/7, 1/7, 1/5)", "equivalent_wavevectors": 8, "frequency_cm-1": 93, "speed_km_per_s": 6.3, "lifetime_ps": 2.0, "percent_of_heat": 1.3}], "heat_capacity_weighted_anharmonic_linewidth_percent_of_frequency": 4.3, "that_linewidth_without_four_phonon_scattering_percent": 2.8, "cubic_forces_at_classical_thermal_displacements_percent_of_harmonic": 25, "four_phonon_percent_of_heat_carrying_phonons_scattering": 31, "tunnelling_percent_of_conductivity": 18}, "structure": {"origin_choice": 2, "cell": {"a": 5.754, "c": 10.396}, "sites": [["Cr", "8c", 0, 0, 0], ["Ti", "4b", 0, 0.25, 0.375], ["O", "16h", 0, 0.0107, 0.7263]], "relaxed_in": "r²SCAN+U (U = 1 eV on Cr and 1.4 eV on Ti)", "starting_structure": "a calculated one from the Open Quantum Materials Database"}, "ground_state": {"method": "r²SCAN+U", "program": "dft", "energy_above_hull_meV_per_atom": 113, "magnetic_order": "antiferromagnetic"}, "notes_on_the_results": {"notes": ["The forces are those of the antiferromagnetic state that was calculated, at 0 K. Its spins or orbitals then have less symmetry than the crystal, so the fit averages the force constants over their domains, and misses the harmonic forces by 1.5%. Heat that the spins carry is left out, and so is their scattering of phonons. That scattering would lower the lattice's part, above all where the spins are disordered. In our test at 300 K, MnF₂, MnO and MnTe, and NiO and Fe₂O₃ with a U, came out at 0.7 to 1.4 times their measured conductivities, but Cr₂O₃ at 3.4 times.", "The conductivity would be 50% higher without four-phonon scattering, and 1% lower in the relaxation-time approximation.", "Our own correction for the longest sound waves, which phono3py's mesh samples poorly, gives 9% of the conductivity.", "The grains' walls are taken to scatter every phonon. The conductivity in grains includes 0.75 W/(m K) of tunnelling, which was calculated again with the walls' scattering added to the modes' widths. The values by axis within one grain include tunnelling.", "Tunnelling isn't calculated again for the mean values without four-phonon scattering and with one isotope of each element, but is held at 0.75 W/(m K).", "By the fitted force constants, the lowest optical mode at Γ is 114 cm⁻¹, moving the atoms mostly along c, with 94% of its kinetic energy on Cr; and the lowest mode of the waves that double the cell, at the zone-boundary point q = (0, 0, 1), is 56 cm⁻¹, with 51% of its kinetic energy on Cr and 44% on O. A mode can be low because its atoms are heavy, so these shares needn't show which atom is held most loosely.", "At 600 K its phonons are strongly damped. Heat then also shifts their frequencies, which is left out, and can change the value by a third or more.", "A separate calculation of its harmonic spectrum, by frozen waves, found no imaginary mode at its own wavevectors.", "The remaining notes are on the crystal's structure and ground state.", "The lowest calculated mixture of competing phases rests on the fitted energy of Cr, with which that metal's compounds are usually off by 0.1 eV for each of its atoms, and seldom by over 0.3. Alloys and other metal-rich compounds of Cr are left out in r²SCAN+U, and one of them might lower the mixture.", "In its magnetic order, a distortion shifts atoms by up to 0.02 Å, which is averaged out in the structure that is given."]}, "run_times": {"this_property": ["Drawing of randomly displaced supercells: 2 s on 4 vCPUs (AMD EPYC).", "r²SCAN+U single point, 42 runs (spin-polarised): from 44 s (112 atoms, 4 k-points) to 3.9 min (140 atoms, 12 k-points) on 16 vCPUs, summing to 65 min.", "PBEsol+U single point, 3 runs (28 atoms, spin-polarised): from 22 s (36 k-points) to 46 s (128 k-points) on 4 vCPUs (AMD EPYC), summing to 91 s.", "PBEsol+U search for the lowest filling of the orbitals (28 atoms, 8 k-points, spin-polarised, light settings): 8 s on 4 vCPUs (AMD EPYC).", "PBEsol+U relaxation (28 atoms, 36 k-points, spin-polarised, 7 steps): 23 s on 16 vCPUs (AMD EPYC).", "PBEsol+U single point with band energies, 3 runs (28 atoms, 128 k-points, spin-polarised): from 18 s (bands at 6 k-points) to 37 s (bands at 42 k-points) on 16 vCPUs (AMD EPYC), summing to 74 s.", "PBEsol+U DFPT permittivity and Born charges with their ground state (28 atoms, 75 k-points, further k-points of its own for the field's response, spin-polarised): 58 s on 16 vCPUs (AMD EPYC).", "phono3py and FourPhonon, phonon Boltzmann transport with three-phonon scattering and randomly sampled four-phonon processes, after a fit of force constants to given forces (14 atoms, 490 three-phonon q-points): 3.0 min on 16 vCPUs (AMD EPYC).", "Together these used 19 vCPU-hours."]}}